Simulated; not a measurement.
{"formula": "Rb3NbPo4", "space_group": "I-43m", "property": "refractive index and optical absorption", "method": {"name": "r²SCAN+rVV10 by independent particles, moved to HSE06's gap, without excitons, local fields, phonons or spin–orbit coupling", "program": "dft", "known_error": "In our tests on 54 crystals with direct gaps over 1.2 eV, it missed the refractive index measured below the gap by 3% on average, while Abbe numbers were about a quarter too high, and absorption near the edge was often only half the measured."}, "notes": ["If p, d or f levels of Po form a band edge, spin–orbit coupling mixes them, which can brighten a weak or forbidden transition, though not one that parity forbids.", "The onsets share the error of HSE06's gap. We have no test against measurement on compounds of Po or At, and in our tests on 56 of Tl, Pb or Bi, HSE06 without spin–orbit coupling missed the measured gap by 0.5 eV on average, and was usually too wide.", "The remaining notes are on the crystal's structure and ground state.", "Nearly all the compounds of Po from which the hull is built are copies of like elements' compounds, so a missing competing phase is likelier than usual.", "The ground state's two gaps alone don't show whether spin–orbit coupling has inverted the bands.", "Without spin–orbit coupling, the gap in r²SCAN+rVV10 of a compound of Pb, Bi or Po can be far wider than the real one, as it is in PbTe and Bi₂Te₃.", "With spin–orbit coupling a gap in r²SCAN+rVV10 is usually too narrow, unless the bands are inverted, so it needn't be nearer the real one than the gap without."], "caution": "Some of these results are doubtful; see the notes after them.", "values": {"refractive_index_at_long_wavelengths": 2.58, "electronic_permittivity": 6.65, "refractive_index_at_589_nm": 3.11, "abbe_number": null, "onset_of_direct_absorption_at_1_per_μm_eV": 1.45, "onset_above_band_gap_eV": 0.0, "onset_of_direct_absorption_at_10_per_μm_eV": 1.92, "direct_absorption_at_589_nm_per_μm": 14, "efficiency_of_an_ideal_solar_cell_0.5_μm_thick_by_direct_absorption_percent": 32.2}, "structure": {"cell": {"a": 8.878}, "sites": [["Rb", "6b", 0, 0.5, 0.5], ["Nb", "2a", 0, 0, 0], ["Po", "8c", 0.1769, 0.1769, 0.1769]], "relaxed_in": "r²SCAN+rVV10", "starting_structure": "a guess, made by putting other elements into another crystal's structure, with its cell estimated from like compounds, by learned potentials and a fit to DFT's volumes"}, "ground_state": {"method": "r²SCAN+rVV10", "program": "dft", "energy_above_hull_meV_per_atom": 31, "magnetic_order": "none"}, "notes_on_the_results": {"notes": ["Every transition is moved up by 0.38 eV, which makes the least direct gap 1.45 eV, as in HSE06. That is also its band gap.", "The transition across r²SCAN+rVV10's least direct gap, at H, is weak: its Kane energy 2|p|²/m is 0.95 eV, as a mean over polarisations. Several states lie at each end, and the Kane energy is summed over those at one end. The first transition at that point whose mean Kane energy is 1 eV or more lies 1.24 eV higher.", "Up to 8 eV, the mean ε₂, smoothed by 0.1 eV, has 6 peaks, of which the lowest in energy and the most prominent are 5.4 at 2.3 eV, 6.6 at 3.1 eV, 11 at 3.7 eV and 6.5 at 5.3 eV.", "Light of 589 nm lies above the direct gap, so the index there is the real part of a complex one, which we haven't tested and which can change fast with the wavelength. The index doesn't rise from 656 nm to 486, where it is 3.05 and 2.77, so it has no Abbe number.", "Sunlight (AM1.5G) offers 30.8 mA/cm² above the band gap of 1.45 eV, of which a film 500 nm thick on a mirror, with no reflection at its front, absorbs 30.4. With only the radiative loss of a perfect absorber with that gap, a film's efficiency would be 32.2%.", "Spin–orbit coupling, which is left out, narrows the least direct gap by 0.52 eV, and may move the onsets by as much. A solar cell's efficiency could be far from this one."]}, "run_times": {"this_property": ["HSE06 single point (8 atoms, 4×4×4 k-mesh): 41 s on 16 vCPUs (Intel Xeon).", "r²SCAN+rVV10 single point with independent-particle optics, 2 runs (8 atoms, 4×4×4 k-mesh): 39 s (1 k-point for the optics, 21 empty bands) and 4.1 min (63 empty bands, k·p interpolation between the k-points) on 4 vCPUs (Intel Xeon).", "Together these used 30 vCPU-minutes."]}}